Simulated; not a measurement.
{"formula": "Y2In3PuTe6", "space_group": "C2/m", "property": "altermagnetism and spin splitting", "method": {"name": "r²SCAN+rVV10", "program": "dft", "known_error": "Its classing of a given order agreed with a second analysis for all 137 antiferromagnets in our tests, so it is as sure as the calculated order and structure."}, "notes": ["In the calculated order, spins are opposed in all of the Pu–Pu pairs at 7.64 Å and in none at 7.66 Å. The real crystal's pattern can be another.", "The values leave out spin–orbit coupling.", "The remaining notes are on the crystal's structure and ground state.", "A partly filled 5f shell has several states in r²SCAN, and a calculation can end in one that is up to 0.1 eV per atom above the lowest, with another gap and another ranking of the magnetic orders.", "The moments on plutonium are the spins alone, without the orbital moment, which opposes the spin and is usually as large or larger. The real moments on plutonium, and their order, may be quite different, or they may vanish. With five 5f electrons plutonium's real moment is about 1 μB at most, and with six it is zero, so a larger spin here doesn't mean a larger real moment.", "r²SCAN+rVV10 can choose the wrong magnetic order, or give one to a crystal that really has none."], "caution": "The crystal's structure or ground state is in some doubt; see the notes after the results.", "structure": {"cell": {"a": 7.661, "b": 13.212, "c": 8.368, "beta": 107.65}, "sites": [["Y", "4g", 0, 0.1669, 0], ["In", "2c", 0, 0, 0.5], ["In", "4h", 0, 0.3339, 0.5], ["Pu", "2b", 0, 0.5, 0], ["Te", "4i", 0.2347, 0, 0.2222], ["Te", "8j", 0.2443, 0.3307, 0.2238]], "relaxed_in": "r²SCAN+rVV10", "starting_structure": "a calculated one from the Alexandria database"}, "values": {"is_altermagnet": false, "largest_spin_moment_within_a_sphere_μB": 5.04}, "ground_state": {"method": "r²SCAN+rVV10", "program": "dft", "energy_above_hull_meV_per_atom": 32, "magnetic_order": "antiferromagnetic"}, "notes_on_the_results": {"notes": ["It isn't an altermagnet, since a translation takes one spin's atoms to the other's, which makes the two spins' bands the same at every k-point. None of the orders that were searched is one.", "The remaining notes are on the crystal's structure and ground state.", "The ground state's band edges weren't searched for again with spin–orbit coupling, so its gap with that may be too wide.", "In r²SCAN+rVV10, a gap as narrow as this crystal's is often half the real one, or less."]}}